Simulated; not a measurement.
{"formula": "KMoCl6", "space_group": "Cm", "property": "effective masses", "method": {"name": "r²SCAN+U+rVV10 without spin–orbit coupling or phonons, as the bare bands' conductivity masses, averaged over each edge's carriers at 300 K", "program": "The DFT code and BoltzTraP2 26.3.1"}, "notes": ["A carrier's mass is the harmonic mean over directions.", "The distance to the next band is the least at one k-point, among the states within 0.1 eV of the edge.", "The masses are averaged over magnetic domains.", "The moments are held in their order, which a real crystal may have lost at 300 K. Another order, even of nearly the same energy, can halve or double a heavy mass.", "Values are capped at 50 mₑ. A heavier mass is only rough, and the interpolation's noise can make it far too light.", "These masses can depend strongly on the U, and with the same U two codes differed by a quarter in one of our tests. Real carriers in such a crystal may hop as small polarons, which are left out.", "The remaining notes are on the crystal's structure and ground state.", "r²SCAN+U+rVV10 can choose the wrong magnetic order, or give one to a crystal that really has none.", "With a U, an order of the d orbitals can distort a crystal far more than it really does."], "caution": "Some of these results are doubtful; see the notes after them.", "structure": {"cell": {"a": 10.923, "b": 7.31, "c": 7.65, "beta": 132.63}, "sites": [["K", "2a", 0, 0, 0], ["Mo", "2a", 0.2377, 0, 0.7137], ["Cl", "2a", 0.5211, 0, 0.0271], ["Cl", "2a", 0.9553, 0, 0.4022], ["Cl", "4b", 0.2114, 0.2292, 0.9049], ["Cl", "4b", 0.2658, 0.2283, 0.524]], "relaxed_in": "r²SCAN+U+rVV10 (U = 2.7 eV on Mo)", "starting_structure": "a calculated one, made by putting other elements into a structure from the Materials Project or the Crystallography Open Database and relaxing it with the learned potential PET-OMat"}, "values": {"electron_mass_mₑ": 1.6, "electron_masses_by_direction_mₑ": {"at 4° from the normal to the ab plane": 1.4, "along b": 1.7, "at 4° from a": 1.8}, "electron_density_of_states_mass_mₑ": 2.6, "effective_density_of_conduction_states_at_300_K_per_cm3": 1.1e+20, "distance_to_the_next_conduction_band_of_its_spin_eV": 0.12, "hole_mass_mₑ": 25, "hole_masses_by_direction_mₑ": {"along b": 16, "at 2° from a": 26, "at 2° from the normal to the ab plane": "over 50"}, "hole_density_of_states_mass_mₑ": 12, "effective_density_of_valence_states_at_300_K_per_cm3": 1e+21, "distance_to_the_next_valence_band_of_its_spin_eV": 0.31}, "ground_state": {"method": "r²SCAN+U+rVV10", "program": "dft", "energy_above_hull_meV_per_atom": 30, "magnetic_order": "antiferromagnetic"}, "notes_on_the_results": {"notes": ["Holes: 15.8 mₑ along b, 25.8 at 2° from a and 62 at 2° from the normal to the ab plane, with a harmonic mean of 25.4. Their density-of-states mass, with all bands and valleys, is 11.9 mₑ. At the edge's own wavevector, the next band of its spin lies 0.44 eV lower. Among the states within 0.1 eV of the edge, that vertical distance falls to about 0.31 eV.", "The magnetic cell is twice as large as the crystal's primitive cell. That folds the bands, so the next band can be the same one, brought from another wavevector.", "The remaining notes are on the crystal's structure and ground state.", "The crystal's relaxation began in space group F-43m with 8 atoms in the primitive cell, and didn't keep that symmetry.", "Another structure of this formula, one built by analogy with a form of KMoBr₆, in space group C2/c, lies 15 meV per atom below the crystal.", "The gap in r²SCAN+U+rVV10 may be too narrow, but a U on Mo or W can also open a gap in a crystal that is really a metal."], "on_the_method": {"known_error": "We have no test on magnets or on bands as narrow as its holes', whose masses depend strongly on the functional and the U, and whose real carriers often hop as small polarons."}}, "run_times": {"this_property": ["r²SCAN+U+rVV10 single point with band energies, 6 runs (16 atoms, 96 k-points, spin-polarised): from 39 s (bands at 1 k-point) to 3.3 min (bands at 260 k-points) on 16 vCPUs (Intel Xeon), summing to 11 min.", "BoltzTraP2, band interpolation and Boltzmann transport (16 atoms, 14 bands, 580 irreducible k-points): 10 s on 4 vCPUs (AMD EPYC).", "Together these used 3.0 vCPU-hours."]}}